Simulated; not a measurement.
{"formula": "LuTaO4", "space_group": "P2_1/c", "property": "orbital make-up of the electronic states", "method": {"name": "r²SCAN, with Löwdin's projections of the states", "program": "our DFT code", "known_error": "In our tests on 61 crystals, our DFT code and VASP agreed within 0.05 eV on a centre and 1 point on a share nine times in ten, but another choice of orbitals often changes a share by 10 to 60% of itself, and typically moves a centre by 0.1 eV, or by 0.3 for an early metal's d and 0.7 for a metal's p."}, "notes": ["Our DFT code projects the states on free atoms' orbitals, made orthogonal by Löwdin's method, and our own script averages over energy, so counts and shares are approximate.", "A shell's centre is the mean energy of the middle 80% of its filled states, over all its element's atoms, and its marks are the means around their 10% and 90% points. Its count includes its share of the bonds, so a formally empty shell has one too.", "What a shell has below the lowest energy that is counted, as in the 2s bands of N, O and F, is left out, so its count can be short.", "Energies are from the valence-band top, and states are counted down to −12 eV. A shell may have gaps between its marks, so its centre is a mean and needn't be a level. Weight in a distant band can pull a mark far out, and the centre too.", "The shares of the highest filled and the lowest empty state are means over any states that are degenerate with them. Those within 0.3 eV can differ, since a flatter band nearby can outweigh that state.", "The rest of the states lies in shells that aren't named, such as most elements' outer s, or in no orbital, as between the atoms. Most metals' empty p shells aren't projected on, so their neighbours' counts and shares take in part of that weight.", "The d shell of Lu is wide enough to take in part of the neighbours' states, so its weight in the filled states can be too high.", "r²SCAN puts Lu's filled 4f levels too high, so their centre is too shallow, and their share of the highest filled states can be too high.", "These states are calculated without spin–orbit coupling, which would split Lu 4f and Ta 5d.", "The remaining notes are on the crystal's structure and ground state.", "In a wide-gap oxide of Ti, V, Nb, Ta, Mo or W, the gap in r²SCAN is typically 0 to 15% below the measured edge of absorption, by our tests.", "With spin–orbit coupling a gap in r²SCAN is usually too narrow, so it needn't be nearer the real one than the gap without."], "structure": {"cell": {"a": 7.481, "b": 5.239, "c": 7.486, "beta": 98.03}, "sites": [["Lu", "4e", 0.1474, 0.2227, 0.383], ["Ta", "4e", 0.3355, 0.731, 0.1816], ["O", "4e", 0.1066, 0.5199, 0.1744], ["O", "4e", 0.18, 0.0129, 0.1135], ["O", "4e", 0.3293, 0.619, 0.9339], ["O", "4e", 0.4306, 0.0991, 0.8107]], "relaxed_in": "r²SCAN", "starting_structure": "a guess, made by putting other elements into another crystal's structure, and relaxing or resizing it with learned potentials"}, "values": {"filled_shells": {"Lu 5d": {"electrons_per_atom": 1.1, "centre_eV": -2.74, "lower_mark_eV": -4.5, "upper_mark_eV": -0.8}, "Lu 4f": {"electrons_per_atom": 14.0, "centre_eV": -1.52, "lower_mark_eV": -2.0, "upper_mark_eV": -1.0}, "Ta 5d": {"electrons_per_atom": 2.3, "centre_eV": -3.73, "lower_mark_eV": -4.9, "upper_mark_eV": -1.6}, "O 2p": {"electrons_per_atom": 4.9, "centre_eV": -2.2, "lower_mark_eV": -4.4, "upper_mark_eV": -0.4}}, "shares_within_0.3_eV_of_the_valence_band_top_percent": {"O 2p": 83, "Lu 4f": 13, "Lu 5d": 2, "Ta 5d": 1, "the rest": 2}, "shares_within_0.3_eV_of_the_conduction_band_bottom_percent": {"Ta 5d": 79, "O 2p": 13, "Lu 5d": 3, "the rest": 4}, "shares_of_the_highest_filled_state_percent": {"O 2p": 87, "Lu 4f": 11, "Ta 5d": 1, "the rest": 1}, "shares_of_the_lowest_empty_state_percent": {"Ta 5d": 82, "O 2p": 11, "Lu 5d": 3, "the rest": 3}}, "ground_state": {"method": "r²SCAN", "program": "our DFT code", "energy_above_hull_meV_per_atom": 20, "magnetic_order": "none"}, "notes_on_the_results": {"notes": ["The remaining notes are on the crystal's structure and ground state.", "The crystal lies 20 meV per atom above another structure of this formula, one from the Materials Project in space group P2/c."]}, "run_times": {"this_property": ["Our DFT code, r²SCAN single point with density of states (24 atoms, 80 k-points, 704-point k-mesh for the density of states): 60 s on 16 vCPUs (AMD EPYC)."]}}